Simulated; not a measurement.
{"formula": "MgXe2", "space_group": "P4/nmm", "property": "orbital make-up of the electronic states", "method": {"name": "r²SCAN+rVV10, with Löwdin's projections of the states", "program": "our DFT code", "known_error": "In our tests on 61 crystals, our DFT code and VASP agreed within 0.05 eV on a centre and 1 point on a share nine times in ten, but another choice of orbitals often changes a share by 10 to 60% of itself, and typically moves a centre by 0.1 eV, or by 0.3 for an early metal's d and 0.7 for a metal's p."}, "notes": ["Our DFT code projects the states on free atoms' orbitals, made orthogonal by Löwdin's method, and our own script averages over energy, so counts and shares are approximate.", "A shell's centre is the mean energy of the middle 80% of its filled states, over all its element's atoms, and its marks are the means around their 10% and 90% points. Its count includes its share of the bonds, so a formally empty shell has one too.", "Energies are from the Fermi level, and states are counted down to −17 eV. A shell may have gaps between its marks, so its centre is a mean and needn't be a level. Weight in a distant band can pull a mark far out, and the centre too.", "Densities of states are of both spins, and are converged to about 5%, except beside narrow peaks and in dips. Those at the Fermi level are averaged over about 0.1 eV, so beside a steep edge they take in its tail.", "These states are calculated without spin–orbit coupling, which would split Xe 5p."], "caution": "Some of these results are doubtful; see the notes after them.", "values": {"filled_shells": {"Xe 5p": {"electrons_per_atom": 6.0, "centre_eV": -5.25, "lower_mark_eV": -6.2, "upper_mark_eV": -4.5}}, "states_at_the_fermi_level_per_eV_per_atom": 0.19, "mean_states_per_eV_per_atom_in_ranges_from_the_fermi_level": {"−1.5 to 0 eV": 0.18, "−0.3 to 0 eV": 0.14, "0 to 0.3 eV": 0.2, "0 to 1.5 eV": 0.23}, "shares_at_the_fermi_level_percent": {"the rest": 100}, "states_at_the_fermi_level_per_eV_per_atom_of_its_element": {"Xe 5p": 0.001}}, "structure": {"origin_choice": 2, "cell": {"a": 3.944, "c": 18.958}, "sites": [["Mg", "2c", 0.25, 0.25, 0.0339], ["Xe", "2c", 0.25, 0.25, 0.4133], ["Xe", "2c", 0.25, 0.25, 0.7604]], "relaxed_in": "r²SCAN+rVV10", "starting_structure": "a calculated one from the Open Quantum Materials Database"}, "ground_state": {"method": "r²SCAN+rVV10", "program": "our DFT code", "energy_above_hull_meV_per_atom": 306, "magnetic_order": "none"}, "notes_on_the_results": {"notes": ["Within 1.5 eV of the Fermi level the density of states, per eV and atom and averaged over about 0.1 eV, is highest (0.28) at −0.55 eV. It stays above half of that from −1.13 to −0.23 eV. Within 1.5 eV of the Fermi level it is lowest (0.11) at the lower end of that range.", "The rest of the states lies in shells that aren't named, such as most elements' outer s, or in no orbital, as between the atoms. At the Fermi level it is so large that the named shells are a poor description. Most metals' empty p shells aren't projected on, so their neighbours' counts and shares take in part of that weight.", "The remaining notes are on the crystal's structure and ground state.", "The crystal's relaxation moved far from the starting structure."]}, "run_times": {"this_property": ["Our DFT code, r²SCAN+rVV10 single point with density of states (6 atoms, 243 k-points, 1,156-point k-mesh for the density of states): 9 s on 16 vCPUs (AMD EPYC)."]}}